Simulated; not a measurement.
{"formula": "Zn2Si2As3P", "space_group": "C2", "property": "surface energy and band edges", "of": {"face": "(1 1 -1)", "terminations": ["ZnAs, with SiAs at 0.10 Å beneath it as cut", "ZnSiAsP, with SiAs at 1.91 Å beneath it as cut"]}, "method": {"name": "r²SCAN on a slab, with HSE06 for the band edges that are marked so", "program": "dft", "known_error": "In our tests on ten faces, ionisation energies were on average 0.4 eV off in HSE06 and 0.8 in r²SCAN, and up to 1.1 and 1.7 too low (MgO), and seven faces' affinities 0.3 and 0.4 eV off on average, and up to 0.9 and 1.2; the surface energy is untested."}, "notes": ["The band edges are the crystal's own, and leave out the face's states in the gap, which either side may hold.", "The cut breaks 4.7 Si–As (2.36 to 2.37 Å), 2.4 Zn–As (2.44 Å) and 2.4 Zn–P (2.37 Å) bonds per nm², for the two new faces together.", "The slab's two sides differ, so its energy and stress are their means, and any pair of numbers is in the order of the terminations.", "The slab is bare and stoichiometric. A learned potential (PET-OMat) chose its cut and starting positions, from which r²SCAN relaxed it, with its middle held. A reconstruction may have been missed.", "The remaining notes are on the crystal's structure and ground state.", "The gap in r²SCAN is typically 20 to 30% too narrow, by our tests."], "values": {"mean_surface_energy_J_per_m2": 0.82, "ionisation_energy_eV": [5.26, 5.31], "electron_affinity_eV": [3.83, 3.88], "ionisation_energy_hse06_eV": [5.47, 5.53], "electron_affinity_hse06_eV": [3.68, 3.74], "empty_surface_states_below_conduction_bottom_eV": 0.72, "mean_tensile_surface_stress_averaged_over_directions_N_per_m": 0.8, "outer_atoms_move_out_from_slab_middle_A": [{"Zn": -0.48, "As": 0.38}, {"P": 0.05, "Si": -0.45, "Zn": -0.38, "As": 0.34}]}, "structure": {"cell": {"a": 12.112, "b": 5.557, "c": 5.537, "beta": 116.85}, "sites": [["Zn", "4c", 0.1212, 0, 0.8621], ["Si", "4c", 0.1232, 0.514, 0.3786], ["As", "2a", 0, 0.2726, 0], ["As", "4c", 0.2499, 0.7599, 0.2611], ["P", "2b", 0, 0.74, 0.5]], "relaxed_in": "r²SCAN", "starting_structure": "a calculated one from the Materials Project", "slab": {"atoms": 40, "thickness_A": 19.6, "surface_cell": {"a": 6.66, "b": 6.69, "gamma": 108.0}}}, "ground_state": {"method": "r²SCAN", "program": "dft", "energy_above_hull_meV_per_atom": 4, "magnetic_order": "none"}, "notes_on_the_results": {"notes": ["Another cut of this face gives 0.81 J/m², as the mean of its two sides."]}, "run_times": {"this_property": ["The learned potential PET-OMat, first guess at the structure, which DFT may not use (8 atoms): 10 s on 4 vCPUs (Intel Xeon).", "The learned potential PET-OMat, screening and relaxations of candidate slabs, 3 runs (at most 128 atoms): from 73 s (1 face) to 4.6 min (15 faces) on 16 vCPUs (AMD EPYC), summing to 7.2 min.", "r²SCAN single point, 24 runs: from 17 s (24 atoms, 12 k-points, cell with vacuum) to 6.1 min (80 atoms, 54 k-points, cell with vacuum) on 16 vCPUs (AMD EPYC), summing to 37 min.", "r²SCAN single point, 6 runs: from 13 s (8 atoms, 84 k-points) to 22 s (24 atoms, 4 k-points, cell with vacuum) on 4 vCPUs (AMD EPYC), summing to 1.8 min.", "r²SCAN relaxation in a fixed cell, 9 runs (cell with vacuum): from 23 s (24 atoms, 9 k-points, 5 steps) to 6.1 min (80 atoms, 24 k-points, 6 steps) on 16 vCPUs (AMD EPYC), summing to 14 min.", "r²SCAN single point with band energies, 3 runs (cell with vacuum): from 51 s (40 atoms, 12 k-points, bands at 20 k-points) to 2.4 min (64 atoms, 18 k-points, bands at 18 k-points) on 16 vCPUs (AMD EPYC), summing to 4.2 min.", "r²SCAN single point with band energies, 2 runs (8 atoms, bands at 1 k-point): 10 s (50 k-points) and 13 s (5×5×5 k-mesh) on 4 vCPUs (AMD EPYC).", "HSE06 single point with band energies (8 atoms, 5×5×5 k-mesh, bands at 3 k-points): 41 s on 16 vCPUs (AMD EPYC).", "HSE06 single point, 4 runs (cell with vacuum): from 2.4 min (24 atoms, 4 k-points) to 70 min (48 atoms, 8 k-points) on 16 vCPUs (AMD EPYC), summing to 91 min.", "Together these used 41 vCPU-hours.", "These runs were for 6 cuts of its faces together."]}}